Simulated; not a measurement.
{"formula": "NaMnBO3", "space_group": "C2/c", "property": "refractive index and optical absorption", "method": {"name": "r²SCAN+U by independent particles, moved to HSE06's gap, without excitons, local fields, phonons or spin–orbit coupling", "program": "dft", "known_error": "We have no test on magnets, and in our tests on 54 other crystals with direct gaps over 1.2 eV, it missed the refractive index measured below the gap by 3% on average."}, "notes": ["In a magnet one shift for all transitions is crude, and those within an ion's own shell, which colour many such crystals, are missing.", "The onsets share the error of HSE06's gap. We have no test on such salts of divalent manganese, and in our tests on ten ionic halides without moments, to which it gave 4 to 6 eV, HSE06 was 1.1 to 2.6 eV narrower than the measured band gap.", "The remaining notes are on the crystal's structure and ground state.", "In our tests on oxides of divalent Mn or Ni, the gap in r²SCAN with a U was mostly too narrow, by up to 1.8 eV.", "r²SCAN+U can choose the wrong magnetic order, or give one to a crystal that really has none."], "values": {"refractive_index_at_long_wavelengths": 1.71, "electronic_permittivity": 2.91, "refractive_index_at_589_nm": 1.73, "refractive_index_at_589_nm_by_polarisation": {"at 48° from c": 1.7, "along b": 1.73, "at 37° from a": 1.75}, "birefringence_at_long_wavelengths": 0.05, "birefringence_at_589_nm": 0.053, "abbe_number": 46, "onset_of_direct_absorption_at_1_per_μm_eV": 5.46, "onset_above_band_gap_eV": 1.16, "onset_of_direct_absorption_at_10_per_μm_eV": 6.02, "direct_absorption_at_589_nm_per_μm": 0, "efficiency_of_an_ideal_solar_cell_0.5_μm_thick_by_direct_absorption_percent": 0.0}, "structure": {"cell": {"a": 5.081, "b": 8.997, "c": 5.775, "beta": 101.53}, "sites": [["Na", "4e", 0, 0.3351, 0.25], ["Mn", "4a", 0, 0, 0], ["B", "4e", 0, 0.6694, 0.25], ["O", "4e", 0, 0.8228, 0.25], ["O", "8f", 0.214, 0.406, 0.6933]], "relaxed_in": "r²SCAN+U (U = 1.7 eV on Mn)", "starting_structure": "a calculated one from the Materials Project"}, "ground_state": {"method": "r²SCAN+U", "program": "dft", "energy_above_hull_meV_per_atom": 16, "magnetic_order": "antiferromagnetic"}, "notes_on_the_results": {"notes": ["Every transition is moved up by 0.95 eV, which makes the least direct gap 4.30 eV, as in HSE06. That is also its band gap.", "The transition across r²SCAN+U's least direct gap is forbidden or nearly so: its Kane energy 2|p|²/m is under 0.01 eV. The first transition at that point whose mean Kane energy is 1 eV or more lies 1.96 eV higher.", "Direct absorption that is under 1 per μm, but can still matter in a thick piece, begins at the least direct gap of 4.30 eV.", "Some polarisation reaches 1 per μm at 5.35 eV, and at 5.69 eV all of them do, a spread of 0.34 eV. The first polarisation lies at 4° from a and the last nearly perpendicular to the ab plane, 85° apart.", "Up to 11 eV, the mean ε₂, smoothed by 0.1 eV, has a peak of 2.8 at 10.8 eV."]}, "run_times": {"this_property": ["HSE06 single point with band energies (24 atoms, 24 k-points, bands at 5 k-points, spin-polarised): 26 s on 16 vCPUs (Intel Xeon).", "r²SCAN+U single point with independent-particle optics (24 atoms, 168 k-points, 84-point k-mesh for the optics, 172 bands, k·p interpolation between the k-points, spin-polarised): 93 s on 16 vCPUs (Intel Xeon).", "r²SCAN+U single point with independent-particle optics (24 atoms, 168 k-points, 1 k-point for the optics, 55 empty bands, spin-polarised): 28 s on 16 vCPUs (Intel Xeon).", "Together these used 39 vCPU-minutes."]}}